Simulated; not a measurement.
{"formula": "MgV4O8", "space_group": "Pm", "property": "Bader charges", "method": {"name": "r²SCAN+U (U = 1 eV on V), with Bader's analysis of the density", "program": "our DFT code", "known_error": "In our tests on over 100 crystals, our DFT code's and VASP's mean charges of an element differed by 0.01 e in the median, and by about 0.3 e at most, in perchlorates, where our DFT code's match a calculation with all the electrons."}, "notes": ["Sites are numbered by element in the order of the structure's list, and are given only where an element's atoms differ by 0.05 e or more.", "A Bader charge is not an oxidation state: in a salt it's usually smaller, and in an alloy it also counts how the atoms share the space.", "Our own script averages the atoms' charges, and gives any maximum of the density on a bond between two like atoms of a non-metal or metalloid to those atoms.", "The remaining notes are on the crystal's structure and ground state.", "In our tests on oxides, the gap in r²SCAN with a U missed measured ones by 0.5 eV on average, and was about as often too wide as too narrow.", "r²SCAN+U can choose the wrong magnetic order, or give one to a crystal that really has none."], "caution": "The crystal's structure or ground state is in some doubt; see the notes after the results.", "values": {"mean_charges_e": {"Mg": 1.75, "V": 2.08, "O": -1.26}, "charges_of_unlike_sites_e": {"V1": 2.16, "V2": 2.0, "V3": 2.18, "V4": 1.97, "O1": -1.1, "O2": -1.35, "O3": -1.31, "O4": -1.2, "O5": -1.38, "O6": -1.17, "O7": -1.45, "O8": -1.11}, "mean_basin_volumes_Å3": {"Mg": 4.6, "V": 7.5, "O": 12.9}}, "structure": {"cell": {"a": 5.079, "b": 3.005, "c": 9.021, "beta": 89.36}, "sites": [["Mg", "1a", 0, 0, 0], ["V", "1a", 0.0001, 0, 0.3075], ["V", "1a", 0.6039, 0, 0.7773], ["V", "1b", 0.1146, 0.5, 0.5756], ["V", "1b", 0.5065, 0.5, 0.08], ["O", "1a", 0.2525, 0, 0.4465], ["O", "1a", 0.3714, 0, 0.9533], ["O", "1a", 0.71, 0, 0.1727], ["O", "1a", 0.9385, 0, 0.6717], ["O", "1b", 0.1506, 0.5, 0.1717], ["O", "1b", 0.4157, 0.5, 0.6862], ["O", "1b", 0.7829, 0.5, 0.9134], ["O", "1b", 0.8606, 0.5, 0.4178]], "relaxed_in": "r²SCAN+U (U = 1 eV on V)", "starting_structure": "a calculated one from the Materials Project"}, "ground_state": {"method": "r²SCAN+U", "program": "our DFT code", "energy_above_hull_meV_per_atom": 81, "magnetic_order": "ferromagnetic"}, "notes_on_the_results": {"notes": ["The remaining notes are on the crystal's structure and ground state.", "Another structure of this formula, one from the Materials Project in space group C2/m, lies 14 meV per atom below the crystal."]}, "run_times": {"this_property": ["Our DFT code, r²SCAN+U single point with Bader charges (13 atoms, 256 k-points, spin-polarised): 53 s on 16 vCPUs (AMD EPYC)."]}}